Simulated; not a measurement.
{"formula": "RbInS2", "space_group": "C2/c", "property": "relaxed structure and ground state", "method": {"name": "PBEsol", "program": "dft", "in_general": "The crystal is relaxed with density functional theory in a plane-wave PAW code, using PBEsol, a GGA functional, with spin. DFT starts from a learned potential's guess (PET-MAD or PET-OMat) where that lies near the starting structure, and from the starting structure too where the guess goes far. A few collinear magnetic orders are tried wherever a moment survives, and the relaxation keeps the starting symmetry unless such an order lowers it. All this is at 0 K, for perfectly ordered crystals, without zero-point energy, spin–orbit coupling, a Hubbard U or long-range dispersion forces."}, "values": {"volume_Å3_per_atom": 29.34, "density_g_per_cm3": 3.74, "formation_energy_eV_per_atom": -0.966, "band_gap_eV": 2.15, "least_direct_gap_eV": 2.15, "magnetic_order": "none"}, "structure": {"cell": {"a": 11.077, "b": 11.077, "c": 15.558, "beta": 100.33}, "sites": [["Rb", "8f", 0.0353, 0.1879, 0.3882], ["Rb", "8f", 0.215, 0.439, 0.1135], ["In", "8f", 0.1018, 0.188, 0.6601], ["In", "8f", 0.1468, 0.4366, 0.8402], ["S", "4e", 0, 0.4272, 0.25], ["S", "4e", 0, 0.9483, 0.25], ["S", "8f", 0.046, 0.3133, 0.9385], ["S", "8f", 0.2031, 0.0625, 0.5627], ["S", "8f", 0.2393, 0.1882, 0.2493]], "relaxed_in": "PBEsol", "starting_structure": "a measured one from the Crystallography Open Database", "before_relaxation": {"space_group": "C2/c", "cell": {"a": 11.065, "b": 11.064, "c": 15.58, "beta": 100.24}, "sites": [["Rb", "8f", 0.0349, 0.1875, 0.3878], ["Rb", "8f", 0.2155, 0.4381, 0.1122], ["In", "8f", 0.1018, 0.1883, 0.6598], ["In", "8f", 0.1467, 0.4367, 0.8404], ["S", "4e", 0, 0.4285, 0.25], ["S", "4e", 0, 0.9464, 0.25], ["S", "8f", 0.0467, 0.3128, 0.938], ["S", "8f", 0.2034, 0.0625, 0.5638], ["S", "8f", 0.2412, 0.1878, 0.2498]]}}, "measured": ["Measured at an unlisted temperature: a = 11.065 Å, b = 11.064 Å, c = 15.580 Å and β = 100.24° (Huang et al., Journal of Solid State Chemistry 178, 2128, 2005; COD 1535651). The relaxed volume is 0.1% larger. In the measured cell, the relaxed fractional coordinates put every atom within 0.03 Å of its measured place."], "notes_on_the_results": {"notes": ["Relaxed RbInS₂: space group C2/c, 32 atoms in the primitive cell, 29.34 Å³ per atom, 3.74 g/cm³", "Neighbours: Rb1 has 8 S (6 at 3.30 to 3.39 and 2 at 3.98 to 4.00 Å) and 2 Rb at 3.91 and 3.93 Å. Rb2 has 8 S (6 at 3.32 to 3.48 and 2 at 3.96 to 4.03 Å), 2 Rb at 3.91 and 3.93 Å and 2 In at 3.98 and 3.99 Å. In1 and In2 have 4 S at 2.46 to 2.47 Å [InS₄ tetrahedron, angles 105 to 112°]. S1, S2 and S5 have 2 In at 2.46 Å (104° apart) and 4 Rb at 3.39 to 3.48 Å. S3 and S4 have 2 In at 2.46 to 2.47 Å (105 to 106° apart) and 4 Rb (2 at 3.30 to 3.33 and 2 at 3.96 to 4.03 Å). The shortest In–In distance is 3.89 Å.", "Formation energy: −0.966 eV per atom, from bcc Rb (space group Im-3m), tetragonal In (space group I4/mmm) and orthorhombic S₈ (space group Fddd).", "Magnetism: no moments survive from a start with parallel spins.", "Band gap (PBEsol): 2.15 eV, direct, at Γ. The valence bands are as high at a point near k = (0.12, 0.13, −0.04), to within 0.01 eV. Here k is in the reciprocal axes of the conventional cell."]}, "run_times": {"this_calculation": ["The learned potential PET-MAD, first guess at the structure, which DFT may not use (32 atoms): 13 s on 4 vCPUs (AMD EPYC).", "PBEsol single point (32 atoms, 12 k-points, spin-polarised): 26 s on 4 vCPUs (AMD EPYC).", "PBEsol single point (32 atoms, 48 k-points): 39 s on 16 vCPUs (Intel Xeon).", "PBEsol relaxation (32 atoms, 12 k-points, 5 steps): 43 s on 16 vCPUs (Intel Xeon).", "PBEsol single point with band energies, 4 runs (32 atoms, 12 k-points): from 10 s (bands at 15 k-points) to 33 s (bands at 8 k-points) on 16 vCPUs, summing to 85 s.", "PBEsol single point with band energies (32 atoms, 12 k-points, bands at 6 k-points): 15 s on 4 vCPUs (AMD EPYC).", "Together these used 48 vCPU-minutes."]}}